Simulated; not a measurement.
{"stack_from_the_bottom_up": "NiAl(110) | one sheet of graphene | NiAl(110)", "subject": "The electrical resistance and the adhesion of a thin crystalline layer between two conductors, as at the floor of a via in a chip's wiring.", "series": ["Conductors on both sides of one sheet of graphene (what changes is the conductor, and with it the match of the lattices)", "NiAl(110) | one sheet of graphene | another conductor (what changes is that conductor, and with it the match of the lattices)", "Liners between two crystals of NiAl(110) (what changes is the liner, which is one sheet, a film of about 1 nm, or a few such films)"], "method": {"structure": "Plane-wave PAW r²SCAN+rVV10 in our DFT code, at 0 K, with a smooth cutoff centred on 480 eV and no spin–orbit coupling. The slab has 196 atoms and 93 Å², with vacuum beyond it and a dipole correction. Its crystals share one plane lattice, at which each bulk was relaxed along the normal. Each lead's outer planes keep that bulk's spacing, and the upper ones move as one block. The rest was relaxed with 10 k-points in the plane and 0.2 eV of Gaussian smearing, without spin.", "search": "The learned potentials PET-MAD-XS and PET-MAD proposed forms, in 990 relaxations and short anneals. Those varied each crystal's translation and twin, and the number of each lead's atoms at its face (by whole formula units), which come from or go to its bulk. The first, independent searches ended 0.00 and 0.05 J/m² over PET-MAD's lowest, and others went on from their forms, so a lower one may well exist. r²SCAN+rVV10 relaxed 4 forms, and the lowest that kept both leads' crystals whole is given. The faces, their terminations and orientation, and the repeat were chosen, and not searched. The interfaces were kept sharp, so mixing and reaction weren't tried.", "resistance": "Landauer transmission at zero bias between two semi-infinite perfect crystals, from plane-wave PAW DFT in our DFT code, in r²SCAN, PBEsol and LAK (the meta-GGA of Lebeda, Aschebrock and Kümmel), all on one structure. The junction's potential comes from a slab of 356 atoms, with about 15 Å or more of each crystal, k-points that span 38 Å or more, a Gaussian smearing of 0.1 eV and no search for lower electronic states. Each crystal's potential comes from a bulk run of its own. The plane waves fade out smoothly around 480 eV in r²SCAN, 390 eV in PBEsol and 570 eV in LAK. The conductance per area, G, is averaged over the electrons' energies at 300 K, with the atoms at rest, and is summed over 1,287 inequivalent k-points in r²SCAN, which the program refined. With G₁ and G₂ the perfect crystals' ballistic conductances, the specific resistance is 1/G − (1/G₁ + 1/G₂)/2, a formula that takes the arriving electrons' directions to be randomised. 1 fΩ m² is 10⁻¹⁵ Ω m².", "adhesion": "The work of adhesion parts two materials. A bare lead is left with a perfect, pure face, for which any atoms come from or go to its bulk, and a film stays on its other side. The stack has the same layers from both ends, so only its upper side was parted. Each half keeps the stack's plane lattice, and was shaken and relaxed by r²SCAN+rVV10, with no search for reconstructions. The energies are single points with 20 k-points and 0.15 eV of smearing, extrapolated to none, each with a search for lower electronic states, which tries other magnetic orders in r²SCAN+rVV10 only. rev-vdW-DF2 and vdW-DF-cx use r²SCAN+rVV10's structures, scaled evenly to their own mean volume of the two leads."}, "checks_and_errors": {"resistance": "This method missed its lab check. On sharp joins of 27 pairs of elemental metals, the main method differed from the resistances measured in cold, mostly sputtered multilayers by a factor of 1.8 on average, with 16 too high, and several off by over threefold. A magnet counted by a quarter of the sum of its two spins' resistances. Without the 4 pairs that mix most in those samples the mean factor was 1.6. Where two pairs' measurements differ by over 75%, it ordered them rightly 83% of the time. Through a layer of h-BN it was many orders of magnitude under the one measurement, whose transferred sheet may not have been in clean contact. We found no usable measurement for a conducting liner, a residue or a compound's join. As a second code, SIESTA with TBtrans repeated 88 of our smaller junctions in PBEsol, on the same structures and by the same formula. Of those, 53 had a liner or residue, and 81 were drawn at random. It gave no result on 2 more. It hadn't finished 2 more. Our DFT code's whole resistance differed from SIESTA's by a median 1.9%, and by at most 17%.", "adhesion": "Works of adhesion missed our lab check, on 12 similar pairs, nearly all with Cu. Clean cells at 0 K differed from the measurements, most of which were made hot, by 99% of their size on average (10 too high).", "our_tests_of_these_stacks": "In 12 stacks, longer leads with refined k-points moved the resistance by under 4%, but by 9% through graphene. In eight, denser k-points moved the work by under 1%. Relaxing 4 Å more of each lead moved the work by up to 3%, and the resistance by up to 4% in six joins and by 5, 9 and 21% through three crystalline films. In 11 such stacks drawn at random, a search of twice the effort from another seed found a form over 0.01 J/m² lower once, by 0.08 J/m². The match matters more: Mo(001) | TiN(001) | Mo(001) had about three times the resistance and twice the adhesion with Mo[100] along TiN[110], atom for atom, as with their cube axes aligned, at 8:9 cells. ", "limits": "The film has no vacancies or grain boundaries, and its atoms are at rest, so it lacks a real film's own resistivity, and its resistance needn't rise with its thickness. A real liner is often amorphous, off its formula or oxidised. A small repeat has no widely spaced misfit dislocations, and fixes the crystals' orientation and strain."}, "layers_in_r²SCAN+rVV10": {"lower NiAl": {"crystal": "CsCl type", "surface_cells": 8, "principal_strains_in_the_plane_percent": [1.4, -0.6], "strain_along_the_normal_percent": -0.5}, "graphene": {"crystal": "graphene", "surface_cells": 18, "principal_strains_in_the_plane_percent": [0.6, -1.4], "height_from_its_lowest_atom_to_its_highest_A": 0.17, "mean_and_largest_distance_of_an_atom_from_its_crystal's_site_A": [0.05, 0.09], "least_angle_between_its_closest_rows_(zigzag_in_the_sheet)_and_those_of_the_crystal_below_deg": 0}, "upper NiAl": {"crystal": "CsCl type", "surface_cells": 8, "principal_strains_in_the_plane_percent": [1.4, -0.6], "strain_along_the_normal_percent": -0.5, "least_angle_between_its_closest_rows_(zigzag_in_the_sheet)_and_those_of_the_crystal_below_deg": 0}, "atoms_added_to_the_lower_and_the_upper_lead's_perfect_face": [0, 0]}, "resistance": {"by_method": {"r²SCAN": {"specific_resistance_fOhm_m2": 33.7, "conductance_per_fOhm_m2": 0.0288, "perfect_crystal's_ballistic_conductance_per_fOhm_m2": 1.03, "percent_of_channels_reflected": 97.2, "program's_estimate_of_the_k_sum's_error_in_the_conductance_percent": 1.0}, "PBEsol": {"specific_resistance_fOhm_m2": 32.2, "conductance_per_fOhm_m2": 0.03012, "perfect_crystal's_ballistic_conductance_per_fOhm_m2": 1.04, "percent_of_channels_reflected": 97.1, "change_in_the_resistance_on_every_other_k_point_percent": -2.4}, "LAK": {"specific_resistance_fOhm_m2": 35.2, "conductance_per_fOhm_m2": 0.02763, "perfect_crystal's_ballistic_conductance_per_fOhm_m2": 1.03, "percent_of_channels_reflected": 97.3, "program's_estimate_of_the_k_sum's_error_in_the_conductance_percent": 1.0}}, "range_across_methods_as_percent_of_their_mean": 8.8, "what_it_adds_to_a_via_of_10_by_10_nm_in_r²SCAN_ohm": 337}, "adhesion": {"graphene | upper NiAl": {"work_of_adhesion_J_m2": {"r²SCAN+rVV10": 0.39, "rev-vdW-DF2": 0.35, "vdW-DF-cx": 0.39}, "work_functions_of_the_parted_faces_in_r²SCAN+rVV10_eV": {"lower half": 4.29, "upper half": 4.9}}}, "with_copper_for_comparison": {"Cu(111) | one sheet of graphene | Cu(111)": {"specific_resistance_fOhm_m2": {"r²SCAN": 21.9, "PBEsol": 17.9, "LAK": 26.0}, "work_of_adhesion_J_m2": {"r²SCAN+rVV10": 0.52, "rev-vdW-DF2": 0.4, "vdW-DF-cx": 0.48}}}, "bonds_and_charges_in_r²SCAN+rVV10": {"lower NiAl | graphene": {"spacing_of_the_two_first_layers_A": 3.63, "their_ranges_of_heights_A": [0.18, 0.17], "pairs_of_the_two_materials": {"Al-C": {"shortest_A": 3.49}, "Ni-C": {"shortest_A": 3.66}}, "atoms_at_the_interface": {"lower NiAl": {"Ni": {"atoms": 8, "mean_bader_charge_e": -1.77}, "Al": {"atoms": 8, "mean_bader_charge_e": 1.51}}, "graphene": {"C": {"atoms": 36, "mean_bader_charge_e": -0.01}}}}, "graphene | upper NiAl": {"spacing_of_the_two_first_layers_A": 3.63, "their_ranges_of_heights_A": [0.17, 0.18], "pairs_of_the_two_materials": {"C-Al": {"shortest_A": 3.48}, "C-Ni": {"shortest_A": 3.66}}, "atoms_at_the_interface": {"graphene": {"C": {"atoms": 36, "mean_bader_charge_e": -0.01}}, "upper NiAl": {"Ni": {"atoms": 8, "mean_bader_charge_e": -1.77}, "Al": {"atoms": 8, "mean_bader_charge_e": 1.51}}}}, "the leads' deeper relaxed planes": {"lower NiAl": {"Ni": {"atoms": 16, "mean_bader_charge_e": -1.81}, "Al": {"atoms": 16, "mean_bader_charge_e": 1.96}}, "upper NiAl": {"Ni": {"atoms": 16, "mean_bader_charge_e": -1.81}, "Al": {"atoms": 16, "mean_bader_charge_e": 1.96}}}, "net_bader_charge_e_per_nm2": {"lower NiAl": 0.2, "graphene": -0.3, "upper NiAl": 0.2}}, "structure": {"about": "The relaxed slab. Its first 32 atoms and its next 32 are perfect crystal, which the lower and the upper lead continue.", "cell_A": [[4.9296, 0.0, 0.0], [1.4386, 18.8998, 0.0], [0.0, 0.0, 37.0]], "atoms_A": [["Al", 2.578, 0.039, 8.511], ["Al", 0.909, 2.402, 8.511], ["Al", 4.17, 4.764, 8.511], ["Al", 2.501, 7.127, 8.511], ["Al", 0.832, 9.489, 8.511], ["Al", 4.093, 11.851, 8.511], ["Al", 2.424, 14.214, 8.511], ["Al", 5.685, 16.576, 8.511], ["Ni", 0.113, 0.039, 8.511], ["Ni", 3.374, 2.402, 8.511], ["Ni", 1.705, 4.764, 8.511], ["Ni", 4.966, 7.127, 8.511], ["Ni", 3.297, 9.489, 8.511], ["Ni", 1.628, 11.851, 8.511], ["Ni", 4.889, 14.214, 8.511], ["Ni", 3.22, 16.576, 8.511], ["Al", 2.386, 17.758, 6.5], ["Al", 4.208, 1.22, 6.5], ["Al", 2.539, 3.583, 6.5], ["Al", 0.871, 5.945, 6.5], ["Al", 4.131, 8.308, 6.5], ["Al", 2.463, 10.67, 6.5], ["Al", 5.724, 13.033, 6.5], ["Al", 4.055, 15.395, 6.5], ["Ni", 4.851, 17.758, 6.5], ["Ni", 1.743, 1.22, 6.5], ["Ni", 5.004, 3.583, 6.5], ["Ni", 3.335, 5.945, 6.5], ["Ni", 1.667, 8.308, 6.5], ["Ni", 4.927, 10.67, 6.5], ["Ni", 3.259, 13.033, 6.5], ["Ni", 1.59, 15.395, 6.5], ["Ni", 4.144, 12.952, 27.814], ["Ni", 0.884, 10.59, 27.814], ["Ni", 2.552, 8.227, 27.814], ["Ni", 4.221, 5.865, 27.814], ["Ni", 0.96, 3.502, 27.814], ["Ni", 2.629, 1.14, 27.814], ["Ni", 5.737, 17.677, 27.814], ["Ni", 2.476, 15.315, 27.814], ["Al", 1.68, 12.952, 27.814], ["Al", 3.348, 10.59, 27.814], ["Al", 5.017, 8.227, 27.814], ["Al", 1.756, 5.865, 27.814], ["Al", 3.425, 3.502, 27.814], ["Al", 0.164, 1.14, 27.814], ["Al", 3.272, 17.677, 27.814], ["Al", 4.94, 15.315, 27.814], ["Ni", 2.514, 11.771, 29.825], ["Ni", 4.183, 9.409, 29.825], ["Ni", 0.922, 7.046, 29.825], ["Ni", 2.591, 4.684, 29.825], ["Ni", 4.26, 2.321, 29.825], ["Ni", 2.437, 18.859, 29.825], ["Ni", 4.106, 16.496, 29.825], ["Ni", 5.775, 14.134, 29.825], ["Al", 4.979, 11.771, 29.825], ["Al", 1.718, 9.409, 29.825], ["Al", 3.387, 7.046, 29.825], ["Al", 5.056, 4.684, 29.825], ["Al", 1.795, 2.321, 29.825], ["Al", 4.902, 18.859, 29.825], ["Al", 1.641, 16.496, 29.825], ["Al", 3.31, 14.134, 29.825], ["C", 0.408, 3.373, 18.157], ["C", 1.663, 5.474, 18.205], ["C", 2.918, 7.572, 18.244], ["C", 4.175, 9.673, 18.242], ["C", 5.43, 11.773, 18.195], ["C", 1.755, 13.873, 18.129], ["C", 3.01, 15.973, 18.087], ["C", 4.267, 18.073, 18.086], ["C", 4.084, 1.273, 18.112], ["C", 1.618, 1.273, 18.113], ["C", 2.873, 3.374, 18.156], ["C", 4.127, 5.473, 18.207], ["C", 5.383, 7.573, 18.242], ["C", 1.709, 9.673, 18.243], ["C", 2.965, 11.773, 18.195], ["C", 4.22, 13.873, 18.13], ["C", 5.476, 15.973, 18.088], ["C", 1.802, 18.073, 18.085], ["C", 1.635, 2.677, 18.142], ["C", 2.89, 4.777, 18.191], ["C", 4.145, 6.876, 18.234], ["C", 5.401, 8.976, 18.248], ["C", 1.728, 11.077, 18.214], ["C", 2.982, 13.177, 18.151], ["C", 4.238, 15.277, 18.095], ["C", 5.493, 17.376, 18.082], ["C", 0.381, 0.577, 18.1], ["C", 2.845, 0.576, 18.102], ["C", 4.1, 2.677, 18.142], ["C", 0.425, 4.777, 18.191], ["C", 1.68, 6.876, 18.234], ["C", 2.937, 8.976, 18.248], ["C", 4.192, 11.077, 18.215], ["C", 5.447, 13.177, 18.149], ["C", 1.772, 15.277, 18.097], ["C", 3.029, 17.377, 18.08], ["Ni", 4.103, 16.495, 21.882], ["Ni", 5.777, 14.132, 21.884], ["Ni", 2.518, 11.771, 21.887], ["Ni", 4.186, 9.411, 21.888], ["Ni", 0.926, 7.048, 21.887], ["Ni", 2.593, 4.685, 21.882], ["Ni", 4.256, 2.322, 21.879], ["Ni", 2.431, 18.859, 21.879], ["Al", 1.639, 16.495, 21.709], ["Al", 3.312, 14.132, 21.71], ["Al", 4.982, 11.771, 21.712], ["Al", 1.721, 9.41, 21.716], ["Al", 3.39, 7.048, 21.716], ["Al", 5.057, 4.685, 21.709], ["Al", 1.791, 2.322, 21.704], ["Al", 4.896, 18.859, 21.705], ["Ni", 2.475, 15.315, 23.818], ["Ni", 4.146, 12.953, 23.821], ["Ni", 0.885, 10.591, 23.822], ["Ni", 2.554, 8.227, 23.822], ["Ni", 4.223, 5.863, 23.82], ["Ni", 0.96, 3.502, 23.817], ["Ni", 2.626, 1.141, 23.816], ["Ni", 5.733, 17.678, 23.817], ["Al", 4.94, 15.315, 23.782], ["Al", 1.681, 12.953, 23.785], ["Al", 3.35, 10.591, 23.786], ["Al", 5.019, 8.227, 23.786], ["Al", 1.758, 5.864, 23.784], ["Al", 3.425, 3.502, 23.782], ["Al", 0.161, 1.141, 23.78], ["Al", 3.269, 17.678, 23.78], ["Ni", 5.775, 14.135, 25.798], ["Ni", 2.514, 11.772, 25.799], ["Ni", 4.183, 9.408, 25.8], ["Ni", 0.923, 7.045, 25.799], ["Ni", 2.592, 4.683, 25.799], ["Ni", 4.259, 2.321, 25.798], ["Ni", 2.436, 18.859, 25.797], ["Ni", 4.105, 16.497, 25.797], ["Al", 3.31, 14.135, 25.811], ["Al", 4.979, 11.772, 25.812], ["Al", 1.719, 9.409, 25.812], ["Al", 3.388, 7.045, 25.811], ["Al", 5.056, 4.683, 25.81], ["Al", 1.794, 2.321, 25.81], ["Al", 4.901, 18.859, 25.809], ["Al", 1.64, 16.497, 25.809], ["Ni", 5.01, 3.583, 14.442], ["Ni", 3.342, 5.944, 14.443], ["Ni", 1.667, 8.308, 14.443], ["Ni", 4.923, 10.672, 14.443], ["Ni", 3.255, 13.033, 14.442], ["Ni", 1.589, 15.395, 14.439], ["Ni", 4.852, 17.758, 14.438], ["Ni", 1.746, 1.221, 14.44], ["Al", 2.545, 3.582, 14.616], ["Al", 0.877, 5.945, 14.616], ["Al", 4.132, 8.308, 14.616], ["Al", 2.459, 10.672, 14.617], ["Al", 5.72, 13.034, 14.616], ["Al", 4.054, 15.395, 14.612], ["Al", 2.387, 17.758, 14.61], ["Al", 4.21, 1.221, 14.613], ["Ni", 1.709, 4.764, 12.506], ["Ni", 4.968, 7.127, 12.507], ["Ni", 3.296, 9.49, 12.507], ["Ni", 1.626, 11.852, 12.506], ["Ni", 4.889, 14.214, 12.505], ["Ni", 3.221, 16.576, 12.504], ["Ni", 0.114, 0.04, 12.504], ["Ni", 3.376, 2.403, 12.505], ["Al", 4.174, 4.764, 12.542], ["Al", 2.503, 7.127, 12.543], ["Al", 0.831, 9.49, 12.543], ["Al", 4.091, 11.852, 12.542], ["Al", 2.424, 14.214, 12.541], ["Al", 5.686, 16.577, 12.54], ["Al", 2.579, 0.04, 12.54], ["Al", 0.911, 2.402, 12.541], ["Ni", 3.337, 5.946, 10.527], ["Ni", 1.667, 8.308, 10.528], ["Ni", 4.927, 10.67, 10.527], ["Ni", 3.258, 13.033, 10.526], ["Ni", 1.59, 15.395, 10.526], ["Ni", 4.851, 17.758, 10.525], ["Ni", 1.744, 1.221, 10.525], ["Ni", 5.006, 3.583, 10.526], ["Al", 0.872, 5.946, 10.515], ["Al", 4.132, 8.308, 10.515], ["Al", 2.462, 10.67, 10.515], ["Al", 5.723, 13.032, 10.514], ["Al", 4.055, 15.395, 10.514], ["Al", 2.386, 17.758, 10.513], ["Al", 4.209, 1.221, 10.514], ["Al", 2.541, 3.583, 10.514]]}, "run_times": ["r²SCAN+rVV10 relaxation of a bulk crystal, in our DFT code, 2 runs (2 to 4 atoms): 9 to 10 s each on 8 vCPUs (AMD EPYC).", "r²SCAN+rVV10 relaxation of the bulk crystals on their common plane lattice, in our DFT code (2 atoms): 115 s on 8 vCPUs (AMD EPYC).", "search for the stack's forms with the learned potentials PET-MAD-XS and PET-MAD, 4 runs (196 atoms): 1,442 to 3,381 s each on 16 vCPUs (AMD EPYC, Intel Xeon).", "r²SCAN+rVV10 relaxation of the stack, in our DFT code, which ended unfinished, 11 runs (194 to 196 atoms): 123 to 159 s each on one H200.", "r²SCAN+rVV10 relaxation of the stack, in our DFT code, 4 runs (194 to 196 atoms): 23 to 39 s each on one H200.", "r²SCAN+rVV10 single point of a strained bulk crystal, in our DFT code (2 atoms): 65 s on 8 vCPUs (AMD EPYC).", "r²SCAN+rVV10 single point, in our DFT code, 3 runs (80 to 196 atoms): 41 to 98 s each on one H200.", "r²SCAN+rVV10 relaxation of one of the parted halves, in our DFT code, 2 runs (80 to 116 atoms): 10 to 24 s each on one H200.", "rev-vdW-DF2 relaxation of a bulk crystal, in our DFT code (2 atoms): 13 s on 16 vCPUs (AMD EPYC).", "rev-vdW-DF2 single point, in our DFT code, 3 runs (80 to 196 atoms): 17 to 34 s each on one H200.", "vdW-DF-cx relaxation of a bulk crystal, in our DFT code (2 atoms): 12 s on 16 vCPUs (AMD EPYC).", "vdW-DF-cx single point, in our DFT code, 3 runs (80 to 196 atoms): 17 to 35 s each on one H200.", "r²SCAN transmission in our DFT code, 2 runs (356 atoms): 271 to 1,737 s each on one H200.", "PBEsol transmission in our DFT code (356 atoms): 137 s on one H200.", "LAK transmission in our DFT code (356 atoms): 328 s on one H200.", "LAK transmission in our DFT code (356 atoms): 6,095 s on one H100."]}